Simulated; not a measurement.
{"formula": "TlPdH2F8", "space_group": "P-1", "property": "effective masses", "method": {"name": "r²SCAN+rVV10 without spin–orbit coupling or phonons, as the bare bands' conductivity masses, averaged over each edge's carriers at 300 K", "program": "The DFT code and BoltzTraP2 26.3.1", "known_error": "We have no test on magnets or on bands as narrow as its holes', whose masses depend strongly on the functional, and whose real carriers often hop as small polarons."}, "notes": ["A carrier's mass is the harmonic mean over directions.", "The distance to the next band is the least at one k-point, among the states within 0.1 eV of the edge.", "Spin–orbit coupling on its heavy atoms can change the masses markedly.", "The moments are held in their order, which a real crystal may have lost at 300 K. Another order, even of nearly the same energy, can halve or double a heavy mass.", "Values are capped at 50 mₑ. A heavier mass is only rough, and the interpolation's noise can make it far too light.", "The remaining notes are on the crystal's structure and ground state.", "Without a U, the gap in r²SCAN+rVV10 of a compound with moments on an open d shell can be several times too narrow.", "r²SCAN+rVV10 can choose the wrong magnetic order, or give one to a crystal that really has none."], "caution": "Some of these results are doubtful; see the notes after them.", "values": {"electron_mass_mₑ": 1.1, "electron_masses_by_direction_mₑ": {"at 7° from a": 0.76, "at 20° from [1−10]": 1.0, "at 15° from the normal to the ab plane": 1.8}, "electron_mass_within_layers_mₑ": 0.94, "electron_density_of_states_mass_mₑ": 1.0, "effective_density_of_conduction_states_at_300_K_per_cm3": 2.6e+19, "distance_to_the_next_conduction_band_of_its_spin_eV": 0.21, "hole_mass_mₑ": 9.4, "hole_masses_by_direction_mₑ": {"at 4° from the normal to the bc plane": 4.3, "along b": 11, "normal to the ab plane": "over 50"}, "hole_mass_within_layers_mₑ": 7.9, "hole_density_of_states_mass_mₑ": 13, "effective_density_of_valence_states_at_300_K_per_cm3": 1.2e+21, "distance_to_the_next_valence_band_of_its_spin_eV": 0.47}, "structure": {"cell": {"a": 3.414, "b": 4.819, "c": 9.066, "alpha": 74.33, "beta": 80.84, "gamma": 69.29}, "sites": [["Tl", "1a", 0, 0, 0], ["Pd", "1g", 0, 0.5, 0.5], ["H", "2i", 0.0145, 0.7375, 0.7426], ["F", "2i", 0.0824, 0.4688, 0.2844], ["F", "2i", 0.0928, 0.9133, 0.7676], ["F", "2i", 0.37, 0.3027, 0.9604], ["F", "2i", 0.4234, 0.7752, 0.4633]], "relaxed_in": "r²SCAN+rVV10", "starting_structure": "a calculated one from the Alexandria database"}, "ground_state": {"method": "r²SCAN+rVV10", "program": "dft", "energy_above_hull_meV_per_atom": 68, "magnetic_order": "antiferromagnetic"}, "notes_on_the_results": {"notes": ["Holes: 4.32 mₑ at 4° from the normal to the bc plane, 11.4 along b and 8200 normal to the ab plane, with a harmonic mean of 9.39. Within the layers the mass runs from 4.58 mₑ at 9° from a to 29.4 at 7° from [011], with a harmonic mean of 7.93. Their density-of-states mass, with all bands and valleys, is 13.2 mₑ. At the edge's own wavevector, the next band of its spin lies 0.64 eV lower. Among the states within 0.1 eV of the edge, that vertical distance falls to about 0.47 eV.", "The gap of these bands, 1.05 eV, is well under HSE06's, 2.61, so their edges may be other states than the real ones, or have other shapes.", "The magnetic cell is twice as large as the crystal's primitive cell. That folds the bands, so the next band can be the same one, brought from another wavevector."]}, "run_times": {"this_property": ["r²SCAN+rVV10 single point with band energies, 6 runs (24 atoms, 160 k-points, spin-polarised): from 44 s (bands at 1 k-point) to 2.0 min (bands at 255 k-points) on 16 vCPUs (Intel Xeon), summing to 7.2 min.", "BoltzTraP2, band interpolation and Boltzmann transport (24 atoms, 6 bands, 623 irreducible k-points): 7 s on 4 vCPUs (Intel Xeon).", "Together these used 1.9 vCPU-hours."]}}